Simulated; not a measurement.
{"what": "the N 1s, Hf 4f, W 4f and O 1s XPS lines at a defect", "defect": "N in place of O", "place": "1.3 Å from the electrode's outer plane at interface 1", "stack": "amorphous HfO₂ between W(110) electrodes with 6.2 more O per nm²", "series": ["XPS lines: Impurities in place of O at interface 1, in a stack of amorphous HfO₂ between W(110) electrodes with 6.2 more O per nm², by the element", "XPS lines: N in place of O at the interface, for amorphous HfO₂ between electrodes, by the electrode"], "model": "The clean cell has 250 atoms and an area of 114 Å², with sides of 10.4 and 11.0 Å. It repeats the electrode and the oxide with no vacuum, so it's a shorted capacitor with two interfaces, whose outer planes of metal are 19.9 Å apart. The electrode is 5 atomic planes of bcc W(110). It has r²SCAN's lattice. The oxide has 7 O atoms beyond its formula for each interface. So thin a glass lies partly in layers along the electrodes. The learned potential PET-MAD melted the oxide and cooled it over 19 ps to its bulk's density, with springs that kept the electrode whole and the layers from mixing. r²SCAN took the lowest of 3 such stacks, tried 28 local disturbances on it (none of the last round lowered it by over 0.06 eV), and relaxed its atoms and period. It is one model, and a real interface has many structures. A barrier comes from a straight line through the oxide's inner potentials, extended towards the metal, though in a glass they can bend. ", "method": "XPS binding energies by ΔSCF in VASP 6.6.1, with plane waves to 420 eV and PAW potentials, in the meta-GGA r²SCAN, the meta-GGA LAK and the GGA PBEsol, each self-consistent. A binding energy is the total energy with one core electron taken from one atom, less the ground state's, with the atoms held. The valence electrons relax about the hole. The hole is spherical and has no spin, and the other core electrons are frozen, so there are no multiplets, spin–orbit splittings, satellites or widths. The structures were relaxed beforehand in our DFT code's r²SCAN. The runs have the one k-point (¼, ¼, 0), 0.2 eV of Gaussian smearing and no spin. The electron goes to the Fermi level, so the cell stays neutral. The hole's periodic images are removed by this study's own model of a Gaussian charge between grounded plates, with the oxide's calculated optical permittivity. The metal's electrons screen the hole, partly on its own atom, whose gain is counted in the bands within about 1 eV of the Fermi level. Holes are made only in the metal and within about 5.5 Å of it, since in so small a cell a further one and its images can pull the oxide's conduction band down to the Fermi level. The defect has the lowest form that a search found near its site, from starts that were built by rule or proposed by learned potentials. It's named as it was built, and its bonds show what it became. Only a few of the added and near atoms have a hole. Most near ones were picked for a bond to an added atom or for the largest change of their potential in our DFT code, so they aren't typical. The Fermi level sets its charge. Its own images are removed by that model too, with the static permittivity and a charge that is fitted to the far atoms' levels. The PAW files are Hf_sv_GW, N, O and W_sv_GW. Where mixing didn't settle, a run went on by direct minimisation, and any error from FEXCP is that first try's.", "known_errors": "Against measurements, this study's HSE06 values (r²SCAN's at metals) were off on average by 0.32 eV (28.4%) in 55 shifts of atoms at interfaces or defects (with the right sign in 50 of the 51 of 0.3 eV or more), 0.33 eV (12.1%) in 16 shifts between layers (with the right sign in 16 of the 16 of 0.3 eV or more) and 0.42 eV (42% of a typical shift of 1 eV) in 38 lines counted from another element's or from a metal's Fermi level. Our marks are 25% with nine right signs in ten for each of the first two groups, and 0.5 eV for the third. By those, the first misses. Without GeO₂'s values, whose miss led us to change Ge's PAW file, the first group was 0.29 eV (26.6%) off, and the first misses. 49 more measured values have no calculated one. A measured peak's assignment to a bonding is itself often inferred, and some were measured on another shell, as Ga's and Ge's 3d. Of the shifts in the first two groups, W's 3 were 0.08 eV (22%) off, too small; O's 12 were 0.50 eV (32.1%) off. As a test of the frozen core, HSE06's shifts between gas molecules were set against all-electron ΔSCF in PySCF: N 1s was, on average over 5 shifts, 0.07 eV (2%) off; Hf 4f was, on average over 3 shifts, 0.29 eV (21%) too large; W 4f was, in one shift, 0.20 eV (5%) too large; O 1s was, on average over 15 shifts, 0.02 eV (1%) off. The oxide's binding energies include this model's interface dipole, and are probably too high: against 18 measurements, such stacks' barriers for electrons in our DFT code's HSE06 were 0.8 eV off on average (25%) with oxidised interfaces and 1.3 eV (42%) with stoichiometric ones, mostly too low. In r²SCAN, in two stacks on Ru, a 4 × 4 mesh of k-points lowered the metal's line by 0.12 to 0.13 eV, which can be most of a metal atom's shift, and six of the oxide's by up to 0.06 eV (6% of a shift of 1 eV). In four stacks, twice the area moved eight of the oxide's lines by −0.07 to +0.12 eV. It raised most those whose hole draws part of an electron into the oxide, as happens where the barrier is low. ", "notes": ["A hole within 3.5 Å of the metal can take much of an electron from it. Its value is then that of this well-screened state, which lies up to about 1 eV under the poorly screened one, may hold only part of the line's intensity, and doesn't count in a mean line. That is so in r²SCAN, LAK and PBEsol for Hf128 in the clean stack, Hf170 in the clean stack, Hf199 in the clean stack, Hf94 in the clean stack and Hf94 with the defect."], "conventions": "A shift is positive where the binding energy is higher, and counts from a layer's mean line in the clean stack: Hf 4f and O 1s from that of the amorphous HfO₂ and W 4f from that of the electrode. A mean line is that of the layer's regular inner atoms, with their mean initial state and the mean screening of up to three of them. In the oxide they are those 3 to 5.5 Å from the metal, which screens them more than it would a thick film, and so unevenly that this zero is uncertain by a few tenths of an eV. A shift's initial-state part is that of the core's Kohn–Sham level in the ground state, and its final-state part is the rest, which comes from how the hole is screened. Each binding energy is calculated as a difference from the same line in a gas, and put on an absolute scale by the measured N 1s at 405.56 eV in NH₃ (as given in Huang, J. Chem. Theory Comput., 20, 7990, 2024), W 4f₇/₂ at 37.92 eV in W(CO)₆ (as given in Chen, Lawrence Berkeley Laboratory preprint LBL-11443, 1980) and O 1s at 539.9 eV in H₂O (as given in Huang, J. Chem. Theory Comput., 20, 7990, 2024). A shift uses no measured value. Bader charges are our DFT code's, in r²SCAN, without the hole. Atoms keep their numbers in the clean stack. A depth counts from the plane that divides two layers, which an interface's own atoms can lie on either side of. Added atoms follow the last. A change is an atom's binding energy with the defect, less its own in the clean stack. Places in Å count from the defect's centre, with z across the layers.", "mean_lines_of_the_clean_stack": [{"line": "W 4f", "layer": "electrode", "inner_atoms": 16, "of_which_a_hole_counts_in_the_mean": 1, "shift_eV": "the zero", "W 4f₇/₂ binding energy from the Fermi level, eV": {"r²SCAN": 31.08, "LAK": 31.16, "PBEsol": 31.13}, "standard_deviation_of_their_initial_state_shifts_in_PBEsol_eV": 0.02}, {"line": "Hf 4f", "layer": "amorphous HfO₂", "inner_atoms": 13, "of_which_a_hole_counts_in_the_mean": 0, "shift_eV": "the zero", "standard_deviation_of_their_initial_state_shifts_in_PBEsol_eV": 0.2}, {"line": "O 1s", "layer": "amorphous HfO₂", "inner_atoms": 36, "of_which_a_hole_counts_in_the_mean": 3, "shift_eV": "the zero", "O 1s binding energy from the Fermi level, eV": {"r²SCAN": 531.19, "LAK": 531.17, "PBEsol": 531.28}, "standard_deviation_of_their_initial_state_shifts_in_PBEsol_eV": 0.21, "part of the line that is screening by the other layers, in the continuum model, eV": -0.31}], "the_same_atoms_in_the_clean_stack": [{"atom": "Hf94", "place": "3.1 Å into the amorphous HfO₂ from the electrode's outer plane at interface 1", "bonds_angstrom": {"O141": 2.034, "O97": 2.054, "O131": 2.108, "O124": 2.112, "O242": 2.152, "O145": 2.242, "O243": 2.384}, "bader_charge": 2.65, "Hf 4f binding energy from the Fermi level, less that of gaseous HfF₄ from the vacuum, eV": {"r²SCAN": -8.78, "LAK": -8.6, "PBEsol": -8.8}, "its_gain_of_electrons_with_the_hole_in_r²SCAN": 0.56}, {"atom": "W70", "place": "in the electrode's outer plane at interface 1", "bonds_angstrom": {"O97": 2.061, "O175": 2.423, "W69": 2.652, "W53": 2.672, "W58": 2.72, "W74": 2.732, "W57": 3.067, "W54": 3.198}, "bader_charge": 0.43, "W 4f shift, eV": {"r²SCAN": 0.29, "LAK": 0.3, "PBEsol": 0.26}, "parts_of_PBEsol's_shift_eV": {"initial_state": 0.4, "final_state": -0.14}, "W 4f₇/₂ binding energy from the Fermi level, eV": {"r²SCAN": 31.37, "LAK": 31.45, "PBEsol": 31.38}}, {"atom": "O140", "place": "1.6 Å into the amorphous HfO₂ from the electrode's outer plane at interface 1", "bonds_angstrom": {"W80": 2.145, "W71": 2.16, "Hf101": 2.206, "Hf223": 2.352}, "bader_charge": -1.3, "O 1s shift, eV": {"r²SCAN": -0.47, "LAK": -0.52, "PBEsol": -0.33}, "parts_of_PBEsol's_shift_eV": {"initial_state": 0.38, "final_state": -0.71}, "O 1s binding energy from the Fermi level, eV": {"r²SCAN": 530.72, "LAK": 530.65, "PBEsol": 530.94}, "its_gain_of_electrons_with_the_hole_in_r²SCAN": -0.02}], "with_the_defect": [{"place": "1.3 Å outside the electrode's outer plane at interface 1", "new_bonds_angstrom": {"W66–N251": 2.16, "W67–N251": 2.0, "W70–N251": 2.08, "Hf94–N251": 2.1}, "atoms_with_a_hole": [{"atom": "N251", "which": "added", "place": "1.3 Å outside the electrode's outer plane at interface 1", "bonds_angstrom": {"W67": 2.003, "W70": 2.082, "Hf94": 2.103, "W66": 2.16}, "bader_charge": -1.55, "N 1s binding energy from the Fermi level, eV": {"r²SCAN": 396.81, "LAK": 396.7, "PBEsol": 397.14}}, {"atom": "Hf94", "which": "bonded to the added N", "place": "3.0 Å into the amorphous HfO₂ from the electrode's outer plane at interface 1", "bonds_angstrom": {"O141": 2.048, "N251": 2.103, "O131": 2.127, "O242": 2.156, "O124": 2.158, "O145": 2.322, "O243": 2.421}, "bader_charge": 2.57, "Hf 4f binding energy from the Fermi level, less that of gaseous HfF₄ from the vacuum, eV": {"r²SCAN": -9.11, "LAK": -8.94, "PBEsol": -9.09}, "its_gain_of_electrons_with_the_hole_in_r²SCAN": 0.57, "change_eV": {"r²SCAN": -0.33, "LAK": -0.34, "PBEsol": -0.29}, "parts_of_PBEsol's_change_eV": {"initial_state": -0.13, "final_state": -0.16}}, {"atom": "W70", "which": "bonded to the added N", "place": "in the electrode's outer plane at interface 1", "bonds_angstrom": {"N251": 2.082, "O175": 2.369, "W53": 2.647, "W69": 2.698, "W74": 2.785, "W58": 2.799, "W57": 3.085, "W54": 3.226}, "bader_charge": 0.48, "W 4f shift, eV": {"r²SCAN": 0.27, "LAK": 0.29, "PBEsol": 0.24}, "parts_of_PBEsol's_shift_eV": {"initial_state": 0.36, "final_state": -0.12}, "W 4f₇/₂ binding energy from the Fermi level, eV": {"r²SCAN": 31.35, "LAK": 31.44, "PBEsol": 31.36}, "change_eV": {"r²SCAN": -0.01, "LAK": -0.01, "PBEsol": -0.02}, "parts_of_PBEsol's_change_eV": {"initial_state": -0.05, "final_state": 0.03}}, {"atom": "O140", "which": "3.1 Å from the defect's centre", "place": "1.5 Å into the amorphous HfO₂ from the electrode's outer plane at interface 1", "bonds_angstrom": {"W71": 2.136, "W80": 2.152, "Hf101": 2.264, "Hf223": 2.395}, "bader_charge": -1.3, "O 1s shift, eV": {"r²SCAN": -0.31, "LAK": -0.35, "PBEsol": -0.18}, "parts_of_PBEsol's_shift_eV": {"initial_state": 0.64, "final_state": -0.82}, "O 1s binding energy from the Fermi level, eV": {"r²SCAN": 530.89, "LAK": 530.82, "PBEsol": 531.1}, "its_gain_of_electrons_with_the_hole_in_r²SCAN": -0.02, "change_eV": {"r²SCAN": 0.17, "LAK": 0.17, "PBEsol": 0.16}, "parts_of_PBEsol's_change_eV": {"initial_state": 0.26, "final_state": -0.1}}], "near_atoms_angstrom": {"N251": [0.0, 0.0, 0.0], "W67": [-0.85, 1.32, -1.25], "W70": [-0.55, -1.52, -1.32], "Hf94": [0.57, -1.15, 1.67], "W66": [1.75, 0.58, -1.12], "O124": [2.35, -0.67, 0.54], "O177": [-0.73, 2.55, 0.48], "O242": [-1.44, -0.6, 2.2], "O131": [0.85, 0.72, 2.64], "Hf95": [-0.98, 1.58, 2.22], "O140": [-3.02, 0.57, 0.19], "O175": [-2.46, -2.03, -0.02], "W69": [2.07, -2.16, -1.25], "O141": [0.01, -3.11, 1.56], "O239": [2.53, 2.39, 0.11], "W53": [0.52, -0.46, -3.5], "W71": [-3.32, -0.8, -1.42]}, "PBEsol's initial-state changes of the near atoms' lines, with no hole, eV": {"W67 4f": -0.05, "W70 4f": -0.05, "Hf94 4f": -0.13, "W66 4f": 0.18, "O124 1s": 0.07, "O177 1s": 0.04, "O242 1s": 0.07, "O131 1s": -0.04, "Hf95 4f": 0.01, "O140 1s": 0.26, "O175 1s": 0.17, "W69 4f": 0.03, "O141 1s": -0.07, "O239 1s": 0.03, "W53 4f": 0.03, "W71 4f": 0.05}}], "agreement_of_the_functionals_on_the_changes": {"margin": 0.1, "all methods": {"on_each_atom's_sign": {"agree": 2, "disagree": 0, "too_close_to_tell": 1}, "on_each_pair's_order": {"agree": 3, "disagree": 0}}, "LAK against r²SCAN": {"on_each_atom's_sign": {"agree": 2, "disagree": 0, "too_close_to_tell": 1}, "on_each_pair's_order": {"agree": 3, "disagree": 0}, "mean_difference": -0.00333, "mean_absolute_difference_as_percent_of_the_mean_size": 2.0, "mean_absolute_difference_in_changes_between_atoms_as_percent_of_their_mean_size": 2.0}, "PBEsol against r²SCAN": {"on_each_atom's_sign": {"agree": 2, "disagree": 0, "too_close_to_tell": 1}, "on_each_pair's_order": {"agree": 3, "disagree": 0}, "mean_difference": 0.00667, "mean_absolute_difference_as_percent_of_the_mean_size": 11.8, "mean_absolute_difference_in_changes_between_atoms_as_percent_of_their_mean_size": 10.0}}, "median minutes for one hole on 32 CPUs, with each functional starting from the last one's orbitals": {"PBEsol": 15.5, "r²SCAN": 10.0, "LAK": 14.1}, "run_times": ["single points of the ground state in VASP, in PBEsol, then r²SCAN, then LAK, 2 runs (250 atoms): 1,561 to 2,643 s each on 32 vCPUs (AMD EPYC).", "single points with a core hole in VASP, in PBEsol, then r²SCAN, then LAK, 14 runs (250 atoms): 1,426 to 6,290 s each on 32 vCPUs (AMD EPYC, Intel Xeon)."]}